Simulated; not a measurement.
{"formula": "Pd2CuSn", "space_group": "P4/mmm", "property": "Bader charges", "method": {"name": "r²SCAN, with Bader's analysis of the density", "program": "our DFT code", "known_error": "In our tests on over 100 crystals, our DFT code's and VASP's mean charges of an element differed by 0.01 e in the median, and by about 0.3 e at most, in perchlorates, where our DFT code's match a calculation with all the electrons."}, "notes": ["A Bader charge is not an oxidation state: in a salt it's usually smaller, and in an alloy it also counts how the atoms share the space.", "Our own script averages the atoms' charges, and gives any maximum of the density on a bond between two like atoms of a non-metal or metalloid to those atoms.", "Electrons between the atoms, as in an electride, count as an atom's unless the density has a maximum there.", "The values leave out spin–orbit coupling."], "values": {"mean_charges_e": {"Pd": -0.43, "Cu": 0.15, "Sn": 0.7}, "mean_basin_volumes_Å3": {"Pd": 16.7, "Cu": 12.1, "Sn": 16.0}}, "structure": {"cell": {"a": 4.012, "c": 3.816}, "sites": [["Pd", "2e", 0, 0.5, 0.5], ["Cu", "1a", 0, 0, 0], ["Sn", "1c", 0.5, 0.5, 0]], "relaxed_in": "r²SCAN", "starting_structure": "a calculated one from the Alexandria database"}, "ground_state": {"method": "r²SCAN", "program": "our DFT code", "energy_above_hull_meV_per_atom": 44, "magnetic_order": "none"}, "notes_on_the_results": {"notes": ["The remaining notes are on the crystal's structure and ground state.", "Another structure of this formula, one from Alexandria in space group Pmmn, lies 34 meV per atom below the crystal."]}, "run_times": {"this_property": ["Our DFT code, r²SCAN single point with Bader charges (4 atoms, 3,528 k-points): 32 s on 4 vCPUs (Intel Xeon)."]}}